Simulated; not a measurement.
{"material": "amorphous Sb₃₃Ge₇S₅₀Se₁₀", "nominal_atomic_percent": {"Ge": 7.0, "S": 50.0, "Sb": 33.0, "Se": 10.0}, "how_its_cells_were_made": "A learned potential (a NEP) cooled 6 melts of about 100 atoms (starting temperature 1200 K) at 0.7 K/ps, under 0.3 GPa, and another, PET-MAD, annealed them. VASP, in r²SCAN+rVV10 without spin, then relaxed each glass's atoms and volume at 0 K. The melts were cooled under a load, which was chosen to bring six trial glasses near their measured densities. So fast a quench leaves more disorder than a real glass has, and the composition may really crystallise or unmix.", "cell": "Number 1 of 6. One cell's values scatter about the glass's.", "atoms_in_the_cell": {"Ge": 7, "S": 49, "Sb": 32, "Se": 10}, "structure": {"method": "A learned potential's quench, last relaxed in r²SCAN+rVV10 by our DFT code.", "cubic_cell_side_angstrom": 13.988, "positions_angstrom": {"Ge": [[6.12, 0.88, 12.99], [2.18, 11.03, 6.24], [7.05, 11.74, 11.99], [10.53, 8.49, 0.49], [10.41, 6.05, 5.83], [4.06, 9.97, 11.17], [5.44, 11.33, 4.77]], "S": [[3.31, 10.03, 13.26], [0.84, 7.12, 4.75], [9.65, 7.93, 12.51], [6.33, 9.92, 10.89], [3.44, 3.14, 1.23], [2.32, 3.64, 5.38], [0.44, 4.78, 0.27], [1.1, 0.72, 0.34], [6.74, 11.13, 0.08], [8.7, 8.54, 1.76], [10.56, 11.31, 5.86], [4.64, 0.13, 0.49], [7.69, 13.53, 7.59], [11.5, 0.09, 13.36], [1.68, 0.91, 10.11], [6.74, 6.15, 11.12], [11.88, 10.01, 8.84], [8.5, 3.22, 3.45], [13.23, 12.76, 2.45], [10.83, 3.62, 0.81], [11.99, 6.99, 1.31], [11.14, 8.11, 5.31], [8.14, 1.05, 13.85], [4.24, 6.38, 13.96], [1.12, 8.47, 1.54], [5.95, 13.52, 11.19], [8.28, 6.39, 5.24], [7.92, 2.93, 6.78], [4.61, 11.47, 2.72], [5.66, 9.14, 5.21], [13.47, 3.05, 8.39], [5.34, 6.94, 7.74], [5.86, 1.17, 3.96], [4.06, 12.29, 6.29], [1.37, 10.66, 4.19], [13.05, 2.73, 12.01], [0.53, 12.03, 7.3], [11.47, 0.17, 7.37], [9.24, 12.04, 11.67], [5.42, 5.16, 3.35], [2.76, 9.15, 7.33], [13.37, 1.82, 4.93], [13.72, 7.16, 7.97], [2.49, 0.44, 3.69], [7.48, 12.12, 4.69], [1.54, 5.23, 10.65], [3.2, 11.58, 9.86], [7.6, 5.36, 0.41], [10.64, 5.5, 7.95]], "Sb": [[9.81, 5.14, 2.53], [0.09, 10.35, 13.87], [9.99, 12.34, 8.08], [9.56, 12.78, 0.03], [12.35, 0.94, 1.53], [2.32, 7.66, 13.01], [1.46, 2.24, 2.38], [4.45, 4.14, 8.83], [12.11, 5.28, 13.51], [0.2, 9.72, 9.8], [8.02, 0.78, 5.21], [2.46, 8.54, 3.54], [7.76, 4.21, 12.22], [7.08, 5.52, 8.7], [1.37, 3.44, 12.36], [4.78, 3.47, 6.06], [2.09, 12.96, 11.58], [1.6, 1.34, 5.88], [1.49, 12.53, 1.52], [5.87, 9.36, 7.7], [7.46, 7.79, 13.67], [1.92, 6.81, 6.91], [11.06, 3.03, 7.47], [7.58, 1.73, 8.88], [12.66, 10.06, 6.53], [13.16, 1.23, 10.01], [6.37, 3.09, 2.29], [8.72, 8.88, 5.26], [3.34, 5.45, 2.06], [12.41, 13.51, 5.01], [6.36, 12.98, 1.87], [13.21, 5.84, 10.04]], "Se": [[4.62, 1.67, 7.99], [13.67, 11.84, 11.42], [13.15, 8.06, 11.53], [3.36, 7.85, 10.52], [8.46, 9.13, 7.86], [11.57, 4.57, 4.44], [10.04, 2.41, 9.8], [10.49, 0.19, 3.32], [5.43, 3.0, 12.24], [11.6, 10.56, 0.89]]}}, "density": {"method": "The volume that VASP's r²SCAN+rVV10 gave after the learned potential's quench.", "known_error": "It was about 4% under the measured density in 32 chalcogenide glasses and films.", "g_per_cm3": 4.11}, "thermal_conductivity": {"method": "Calculated by the harmonic theory of Allen and Feldman, in r²SCAN+rVV10 without spin, by our plane-wave PAW DFT code. That relaxed the cell's atoms again at its volume, to 0.003 eV/Å, and found its force constants by perturbation theory, at 300 eV and Γ. They were interpolated to 4×4×4 wavevectors, with the long-ranged forces of the Born charges. A mode's diffusivity sums its couplings to the others by the heat flux, and we gave that sum's delta function a Gaussian's standard deviation of 0.48 meV, which is four spacings of the lower half of the modes. The modes have Bose–Einstein statistics, and the structure is frozen at every temperature. Anharmonicity, the long free paths of sound waves, any electrons' heat and a film's interfaces are left out.", "known_error": "It usually reads low, and it failed its check on changes. For about 35 chalcogenide glasses and films at room temperature, it gave a median of about 0.75 of the measured value, and 0.6 to 1.15 for eight in ten. Most bulk selenides read about 0.7, as did Ge₂Sb₂Te₅, the best-measured film, while one laboratory's films and two Te-rich glasses mostly read high. It followed the changes among bulk Ge–Ga–Se glasses, but among like tellurides it did worse than assuming none. Other temperatures are unchecked, and many such glasses soften or crystallise below 600 K.", "at_300_k_w_per_m_k": 0.195, "along_x_y_and_z_at_300_k_w_per_m_k": [0.191, 0.213, 0.181], "by_temperature_w_per_m_k": {"100 K": 0.163, "150 K": 0.179, "200 K": 0.188, "250 K": 0.192, "300 K": 0.195, "400 K": 0.198, "500 K": 0.199, "600 K": 0.2}}, "dielectric_response": {"method": "Perturbation theory in r²SCAN+rVV10 by our DFT code, on one shifted k-point, with the ions' part from the harmonic modes at Γ. One soft mode can dominate that part in a cell.", "known_error": "These weren't checked against measurements, and defect levels in a quenched cell's gap can inflate them. In 99 chalcogenide cells the electronic constant was a median 6% above that of a method in VASP, and the static one 9%.", "electronic_dielectric_constant": 7.84, "static_dielectric_constant": 18.6, "mean_born_charges_e": {"Ge": 2.76, "S": -2.06, "Sb": 3.12, "Se": -1.83}}, "run_times": ["r²SCAN+rVV10 relaxation, perturbation theory with a field and Allen–Feldman sums in our DFT code (98 atoms): 722 s on 16 vCPUs (AMD EPYC)."]}